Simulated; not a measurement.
{"formula": "Rb3Fe2Cl9", "space_group": "P-3m1", "property": "relaxed structure and formation energy", "method": {"name": "r²SCAN+U+rVV10 (U = 2.5 eV on Fe)", "program": "dft", "known_error": "On oxides and halides with a U in our tests, it missed measured formation enthalpies by 0.03 eV per atom and volumes by 2% on average. Its competing phases and elements may have used any of our builds. Put on one zero, their energies agreed within 0.13 meV per atom in nine of ten, but about one magnetic run in fifty ended in another state."}, "notes": ["A learned potential took the relaxation's first steps, and DFT finished it. No distortion of lower symmetry was looked for, except any that an order of spins or orbitals brings, so the crystal may be unstable against one.", "The hull is built from a list of measured and predicted phases of these elements, in the same method. Most of those were relaxed by a learned potential and then loosely by DFT, which in a few left the potential's cell as it was.", "The energies of the metals with a U, and of O₂, F₂ and Cl₂, each have a shift that is fitted to measured formation enthalpies.", "A label such as Rb1 counts that element's sites, in the structure's order.", "The formation energy is relative to bcc Rb, Fe's fitted energy and Cl₂'s fitted energy.", "Our list of phases has no other structure of this formula, so none was compared.", "In our tests on five chlorides and bromides, the gap in r²SCAN with a U was up to 1.5 eV too narrow.", "r²SCAN+U+rVV10 can choose the wrong magnetic order, or give one to a crystal that really has none."], "structure": {"cell": {"a": 6.925, "c": 8.572}, "sites": [["Rb", "1a", 0, 0, 0], ["Rb", "2d", "1/3", "2/3", 0.3412], ["Fe", "2d", "1/3", "2/3", 0.8162], ["Cl", "3e", 0.5, 0, 0], ["Cl", "6i", 0.1707, 0.8293, 0.678]], "relaxed_in": "r²SCAN+U+rVV10 (U = 2.5 eV on Fe)", "before_relaxation": {"source": "a calculated one from the Alexandria database", "space_group": "P-3m1", "cell": {"a": 7.127, "c": 8.86}, "sites": [["Rb", "1a", 0, 0, 0], ["Rb", "2d", "1/3", "2/3", 0.3283], ["Fe", "2d", "1/3", "2/3", 0.8141], ["Cl", "3e", 0.5, 0, 0], ["Cl", "6i", 0.1743, 0.8257, 0.6834]]}}, "values": {"formation_energy_eV_per_atom": -1.632, "energy_above_hull_meV_per_atom": 0, "band_gap_eV": 2.2, "gap_is_direct": false, "least_direct_gap_eV": 2.26, "density_g_per_cm3": 3.21, "volume_Å3_per_atom": 25.43, "magnetic_order": "antiferromagnetic", "kind_of_order_is_decided_in_this_method": true, "net_moment_μB_per_formula_unit": 0.0, "dimensions_of_bonding": 3, "is_polar": false, "nearest_neighbours_Å": {"Fe–Cl": 2.28, "Rb–Cl": 3.44}, "neighbours": {"Rb1": "12 Cl (6 at 3.44 and 6 at 3.46 Å) [RbCl₁₂ cuboctahedron]", "Rb2": "12 Cl (6 at 3.47, 3 at 3.48 and 3 at 3.54 Å) [RbCl₁₂ cuboctahedron]", "Fe": "6 Cl (3 at 2.28 and 3 at 2.55 Å) [FeCl₆ octahedron, uneven bonds, angles 86 to 96°]", "Cl1": "2 Fe at 2.55 Å (180° apart) and 4 Rb (2 at 3.46 and 2 at 3.54 Å)", "Cl2": "1 Fe at 2.28 Å and 4 Rb (1 at 3.44, 2 at 3.47 and 1 at 3.48 Å)"}, "lowest_mixture_of_other_formulas": [{"formula": "Rb2FeCl5", "space_group": "Cmcm", "share_of_atoms": 0.571, "formation_energy_eV_per_atom": -1.703, "structure_is_from": "our own calculations"}, {"formula": "RbFeCl4", "space_group": "P2_1/c", "share_of_atoms": 0.429, "formation_energy_eV_per_atom": -1.505, "structure_is_by_analogy": true}], "energy_above_that_mixture_meV_per_atom": -14}, "notes_on_the_results": {"notes": ["Through its 6 Cl, Fe shares corners with 3 Fe (Fe–Cl–Fe 180°). That count leaves out Rb.", "The RbFeCl₄ in the mixture lies 3 meV per atom below a measured form, which is in space group Pnma (COD 4030154).", "The relaxed crystal is itself among the listed phases, one from our own calculations.", "Occupations of the d shells' natural orbitals, out of 1 for each spin, with U = 2.5 eV on Fe: Fe, majority 1.00 × 3, 0.99 × 2 and minority 0.33 × 2, 0.10, 0.09 × 2.", "The band gap is indirect, from A to L. The least direct gap lies at A."]}, "run_times": {"relaxation_and_ground_state": ["The learned potential PET-OMat, first guess at the structure, which DFT may not use (14 atoms): 14 s on 4 vCPUs (Intel Xeon).", "r²SCAN+U+rVV10 single point, 6 runs (14 atoms): from 8 s (36 k-points, light settings) to 15 s (48 k-points, spin-polarised, light settings) on 4 vCPUs (Intel Xeon), summing to 78 s.", "r²SCAN+U+rVV10 single point, 8 runs (spin-polarised): from 6 s (28 atoms, 24 k-points, light settings) to 17 s (28 atoms, 18 k-points, light settings) on 16 vCPUs, summing to 75 s.", "r²SCAN+U+rVV10 relaxation, 2 runs (14 atoms, 36 k-points, spin-polarised): 10 s (7 steps) and 13 s (6 steps) on 16 vCPUs (AMD EPYC).", "r²SCAN+U+rVV10 single point with band energies, 2 runs (14 atoms, 144 k-points, spin-polarised): 18 s (bands at 14 k-points) and 27 s (bands at 24 k-points) on 16 vCPUs (Intel Xeon).", "Together these used 44 vCPU-minutes."]}}